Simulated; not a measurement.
{"material": "amorphous SiO₂/largely crystalline HfO₂ with an oxide layer of 50% Pa and 50% Ti, at 3.6×10¹⁴ cations/cm²", "family": "thinner and thicker dipole layers between amorphous silica and largely crystalline hafnia", "design": {"dopant": "Pa", "codopant": "Ti", "share": 50, "cations": 4}, "added_cations_1e14_per_cm2": {"Pa": 1.81, "Ti": 1.81}, "method": "Learned potentials made this structure. NEP89 quenched the two films, and PET-MAD relaxed them, and then, with every mass set to 25 u, melted the middle of the stack at 5000 K, held it at 3200 K for 4.5 ps, cooled it to 1400 K in 9 ps and then to 100 K, and relaxed it. r²SCAN at 500 eV (PAW, Γ point, dipole correction) then relaxed it for up to 12 steps, towards 0.12 eV/Å. Atoms tagged 0 stayed where the potentials put them, and those tagged 2 moved as one body. The undoped stacks' and crystalline oxides' values were calculated beforehand in the DFT code, with the same PAW files. A threshold shift is the vacuum step of a blank, which is the same stack with a layer of HfO₂, less this stack's. The blank's layer has as many cations as this one. What HSE06 adds to the blank is taken from a blank with eight. No cell was tested for whether bonds still join the silica to the hafnia.", "check_against_measurements": "At this dose the method failed its check. With La, Al and Y, mean shifts from the blank were 0.165 V off, where predicting no shift gives 0.166, though the three came out in the measured order. From the stack with no layer, which wasn't the check's zero, they were 0.05 V off. The measured values were interpolated or scaled from other doses, and the other elements and quantities are unchecked at this one. No measured shift was compared for Pa. Measured with Ti alone, in other stacks: about +0.25 V for 1 nm of its oxide (Maeng et al., Applied Physics Letters 96, 082905, 2010).", "limits": "There is no silicon channel, gate metal or fixed charge, and the layer was put at the interface by hand. The potentials have no explicit long-range electrostatics. PET-MAD's energies favour large dipoles more than r²SCAN's do, so it probably exaggerates differences between layers. The slab's free faces can set its gap. The melt's height is fixed by an assumed volume for each oxide, which the added thickness mostly repeats.", "note": "This is one small glass. Its step scatters from glass to glass by 0.6 to 1.2 V, depending on the layer, so only the mean of many is a prediction. A state's shares are as the DFT code divides it among the atoms, and another division would give other shares.", "zero_of_the_shifts": "The blank only adds HfO₂ to HfO₂, which should shift nothing, yet its vacuum step lies 0.21 ± 0.05 V from that of the stack with no layer, for an unknown cause. So the zero of these shifts is unsure by about that much, and those from the blank were mostly more negative than the measured ones. This layer's mean shift is negative from the blank and positive from the stack with no layer, so the calculation doesn't show which way it moves a threshold.", "threshold_shift_of_all_cells_V": {"mean": -0.113, "standard_error": 0.058, "cells": 128, "mean_from_the_stack_with_no_layer": 0.1}, "r2SCAN": {"vacuum_step_hafnia_less_silica_eV": -0.21, "slab_gap_eV": 3.27, "highest_filled_state_shares": {"O": 0.94, "Si": 0.01, "Hf": 0.04, "Ti": 0.0, "Pa": 0.0}, "lowest_empty_state_shares": {"O": 0.18, "Si": 0.0, "Hf": 0.03, "Ti": 0.68, "Pa": 0.1}, "threshold_shift_V": -0.454, "largest_force_left_eV_per_angstrom": 0.055, "dopants": {"Pa": {"effective_coordination_number": 5.21, "oxygen_bond_angstrom": 2.146, "share_of_its_oxygens_on_Si": 0.09, "share_of_its_oxygens_on_Hf": 0.82}, "Ti": {"effective_coordination_number": 4.73, "oxygen_bond_angstrom": 1.877, "share_of_its_oxygens_on_Si": 0.2, "share_of_its_oxygens_on_Hf": 0.7}}, "Si_O_Si_bridges": 42, "oxygens_on_one_Si": 11, "O_O_bonds": 0}, "structure_from_the_learned_potentials": {"cell_angstrom": [10.5, 10.5, 28.0], "elements": "O Si Si O Si Si O O O O O O O O Si Si O Si O O Si O Si O O O O O O O O O Si Si Si Si O Si O O O O O O O O O Si Si Si O O Si O Si Si Si O O Si O Si O O O O O O O O Si O O O O Hf O Hf Hf O O Hf O O Hf O O O O O O O O O Hf O O O O Hf Hf O Hf Hf Hf O O Hf O Hf O O Hf Hf Hf O Hf O Hf Hf O Hf O O O O O O O O O O O O Hf O O Hf O O Hf Hf O O Ti O Pa O Pa O O O O Ti O O O", "tags": "0011110101001001111010101000011110000011100111111000010001011110000010012121122121112112222211121212122112222122222112121111111221211112222112121111111111111", "positions_angstrom": [[3.792, 8.636, 7.757], [7.759, 6.128, 6.024], [8.807, 0.925, 8.852], [7.845, 9.475, 11.748], [10.27, 8.836, 8.862], [1.789, 9.758, 11.075], [2.529, 9.743, 5.828], [4.118, 5.364, 9.974], [0.84, 8.974, 7.631], [9.668, 7.357, 9.079], [9.82, 1.981, 8.16], [0.315, 0.647, 6.14], [0.459, 9.426, 10.171], [5.934, 2.507, 5.734], [5.158, 8.145, 8.498], [7.386, 0.445, 11.412], [7.292, 3.694, 14.37], [3.145, 1.041, 9.238], [7.984, 3.682, 11.88], [5.305, 6.587, 8.116], [0.944, 4.221, 13.601], [7.894, 6.068, 7.635], [5.092, 6.397, 10.853], [7.062, 10.428, 5.688], [6.523, 3.145, 9.748], [6.581, 5.103, 5.576], [7.075, 1.338, 7.886], [5.059, 8.904, 5.451], [7.426, 7.683, 5.615], [5.127, 7.92, 10.132], [1.197, 8.026, 14.715], [6.134, 0.57, 10.343], [7.419, 4.319, 10.537], [0.003, 4.905, 6.163], [1.467, 10.311, 6.913], [2.9, 5.617, 5.957], [6.392, 8.9, 7.756], [5.436, 4.038, 6.041], [3.222, 2.214, 13.033], [4.678, 6.39, 12.389], [8.526, 1.193, 10.384], [0.161, 3.307, 6.01], [8.515, 2.015, 5.837], [6.552, 5.658, 10.723], [9.243, 9.909, 14.261], [1.043, 3.262, 12.254], [2.765, 2.215, 10.313], [7.9, 2.75, 13.2], [6.0, 1.716, 9.218], [7.073, 1.446, 6.267], [10.377, 5.223, 7.762], [4.625, 1.343, 8.465], [3.629, 8.592, 6.121], [8.738, 4.799, 9.723], [6.535, 8.962, 6.117], [9.963, 1.967, 6.54], [4.356, 5.309, 8.381], [1.426, 0.622, 11.877], [9.2, 5.596, 5.442], [2.127, 2.107, 11.882], [3.046, 10.151, 10.076], [9.322, 0.892, 14.877], [9.051, 9.902, 8.45], [1.372, 5.433, 5.489], [4.016, 4.548, 5.37], [2.956, 5.472, 7.583], [5.168, 4.098, 7.657], [2.117, 0.875, 7.987], [5.556, 3.477, 18.033], [3.246, 7.139, 5.549], [9.157, 5.873, 8.615], [6.501, 8.979, 14.116], [4.339, 7.546, 22.63], [7.81, 1.139, 15.644], [0.841, 10.36, 22.585], [6.206, 10.13, 18.586], [2.704, 9.622, 16.85], [0.841, 3.74, 21.095], [4.341, 8.992, 21.108], [9.63, 4.529, 16.59], [6.093, 5.155, 20.613], [2.484, 0.324, 18.413], [10.045, 7.129, 17.906], [9.264, 2.156, 17.566], [4.34, 3.74, 21.097], [2.598, 1.937, 16.966], [2.11, 8.469, 11.953], [6.093, 10.405, 20.623], [0.84, 5.106, 22.57], [7.838, 10.36, 22.584], [7.843, 5.107, 22.57], [2.591, 5.154, 20.614], [7.902, 4.02, 18.903], [7.366, 6.409, 13.662], [3.968, 7.889, 17.262], [7.838, 2.302, 22.626], [7.044, 1.421, 12.67], [7.838, 7.547, 22.628], [0.152, 1.13, 15.747], [6.09, 6.402, 22.2], [9.538, 0.393, 18.596], [4.338, 2.3, 22.628], [0.841, 8.994, 21.11], [6.16, 5.314, 18.328], [0.624, 2.788, 16.99], [2.591, 2.626, 20.813], [9.591, 7.879, 20.818], [7.84, 8.993, 21.109], [9.589, 10.406, 20.628], [7.214, 2.43, 17.499], [6.09, 7.879, 20.817], [2.59, 10.406, 20.626], [9.59, 6.401, 22.2], [9.589, 1.159, 22.209], [2.59, 6.402, 22.2], [7.587, 1.147, 18.958], [9.585, 5.243, 18.487], [0.84, 2.302, 22.625], [8.513, 5.328, 15.048], [6.09, 1.155, 22.207], [7.772, 6.569, 18.427], [8.278, 8.381, 13.428], [6.372, 8.868, 16.938], [1.476, 3.451, 14.985], [4.707, 6.585, 18.48], [2.214, 7.04, 17.266], [0.819, 1.395, 18.639], [9.589, 2.627, 20.814], [4.344, 10.358, 22.582], [4.438, 7.256, 15.454], [4.341, 5.106, 22.57], [9.956, 7.443, 12.665], [0.916, 9.428, 18.853], [9.342, 9.585, 17.056], [6.175, 10.401, 15.366], [9.591, 5.154, 20.613], [6.088, 2.627, 20.814], [7.839, 3.741, 21.096], [2.591, 7.88, 20.818], [4.282, 9.452, 18.905], [3.386, 2.375, 15.027], [2.59, 1.157, 22.208], [7.943, 9.142, 19.029], [0.84, 7.546, 22.629], [8.207, 7.978, 17.338], [4.564, 0.797, 14.867], [0.783, 8.422, 16.704], [6.664, 5.43, 16.259], [5.394, 5.77, 14.387], [4.384, 4.055, 15.017], [9.931, 4.737, 13.845], [8.703, 7.372, 15.631], [5.753, 0.956, 17.224], [1.162, 7.308, 13.065], [1.796, 5.581, 13.281], [0.65, 4.026, 18.763], [9.274, 2.051, 13.709]]}, "structure_after_r2SCAN": {"cell_angstrom": [10.5, 10.5, 28.0], "elements": "O Si Si O Si Si O O O O O O O O Si Si O Si O O Si O Si O O O O O O O O O Si Si Si Si O Si O O O O O O O O O Si Si Si O O Si O Si Si Si O O Si O Si O O O O O O O O Si O O O O Hf O Hf Hf O O Hf O O Hf O O O O O O O O O Hf O O O O Hf Hf O Hf Hf Hf O O Hf O Hf O O Hf Hf Hf O Hf O Hf Hf O Hf O O O O O O O O O O O O Hf O O Hf O O Hf Hf O O Ti O Pa O Pa O O O O Ti O O O", "tags": "0011110101001001111010101000011110000011100111111000010001011110000010012121122121112112222211121212122112222122222112121111111221211112222112121111111111111", "positions_angstrom": [[3.792, 8.636, 7.757], [7.759, 6.128, 6.024], [8.816, 0.938, 8.863], [7.934, 9.503, 11.585], [10.286, 8.845, 8.879], [1.873, 9.782, 11.028], [2.529, 9.743, 5.828], [4.1, 5.391, 9.966], [0.84, 8.974, 7.631], [9.677, 7.364, 9.068], [9.82, 1.981, 8.16], [0.315, 0.647, 6.14], [0.513, 9.469, 10.156], [5.934, 2.507, 5.734], [5.158, 8.145, 8.498], [7.442, 0.48, 11.39], [7.662, 3.566, 14.596], [3.167, 1.04, 9.192], [7.859, 3.678, 11.964], [5.305, 6.587, 8.116], [1.001, 4.252, 13.266], [7.894, 6.068, 7.635], [5.082, 6.439, 10.805], [7.062, 10.428, 5.688], [6.53, 3.178, 9.729], [6.581, 5.103, 5.576], [7.075, 1.338, 7.886], [5.059, 8.904, 5.451], [7.426, 7.683, 5.615], [5.155, 7.957, 10.11], [1.276, 7.738, 14.523], [6.146, 0.641, 10.382], [7.405, 4.331, 10.577], [0.003, 4.905, 6.163], [1.467, 10.311, 6.913], [2.9, 5.617, 5.957], [6.392, 8.9, 7.756], [5.436, 4.038, 6.041], [3.326, 2.474, 12.778], [4.631, 6.595, 12.312], [8.542, 1.279, 10.377], [0.161, 3.307, 6.01], [8.515, 2.015, 5.837], [6.517, 5.661, 10.721], [9.618, 9.885, 13.95], [1.008, 3.228, 11.987], [2.772, 2.256, 10.172], [8.087, 2.71, 13.257], [5.996, 1.746, 9.221], [7.073, 1.446, 6.267], [10.377, 5.223, 7.762], [4.625, 1.343, 8.465], [3.629, 8.592, 6.121], [8.724, 4.823, 9.757], [6.535, 8.962, 6.117], [9.963, 1.967, 6.54], [4.356, 5.309, 8.381], [1.58, 0.639, 11.858], [9.2, 5.596, 5.442], [2.183, 2.159, 11.725], [3.121, 10.156, 10.023], [9.641, 0.847, 14.645], [9.058, 9.912, 8.485], [1.372, 5.433, 5.489], [4.016, 4.548, 5.37], [2.956, 5.472, 7.583], [5.168, 4.098, 7.657], [2.117, 0.875, 7.987], [5.804, 3.794, 17.612], [3.246, 7.139, 5.549], [9.157, 5.873, 8.615], [6.614, 8.927, 13.902], [4.563, 7.94, 22.223], [8.099, 1.047, 15.31], [1.065, 10.754, 22.178], [6.431, 10.547, 18.162], [2.864, 9.959, 16.491], [1.065, 4.135, 20.688], [4.565, 9.386, 20.701], [9.944, 4.897, 16.252], [6.317, 5.55, 20.207], [2.657, 0.696, 18.041], [10.203, 7.516, 17.492], [9.484, 2.49, 17.015], [4.564, 4.134, 20.69], [2.852, 2.294, 16.661], [2.236, 8.483, 11.86], [6.316, 10.799, 20.217], [1.064, 5.5, 22.163], [8.062, 10.754, 22.178], [8.067, 5.501, 22.163], [2.815, 5.548, 20.207], [8.154, 4.365, 18.468], [7.495, 6.412, 13.355], [4.107, 8.256, 17.1], [8.062, 2.696, 22.219], [7.173, 1.353, 12.762], [8.062, 7.941, 22.222], [0.47, 1.088, 15.542], [6.313, 6.796, 21.793], [9.748, 0.742, 18.155], [4.562, 2.694, 22.221], [1.065, 9.388, 20.704], [6.39, 5.62, 17.992], [0.848, 3.139, 16.69], [2.815, 3.02, 20.406], [9.815, 8.273, 20.412], [8.064, 9.387, 20.702], [9.813, 10.8, 20.222], [7.425, 2.786, 16.925], [6.313, 8.273, 20.41], [2.814, 10.801, 20.219], [9.814, 6.795, 21.793], [9.813, 1.553, 21.802], [2.814, 6.796, 21.793], [7.827, 1.52, 18.452], [9.812, 5.63, 18.125], [1.064, 2.696, 22.218], [8.696, 5.486, 14.783], [6.314, 1.549, 21.8], [7.979, 6.902, 18.129], [8.468, 8.393, 13.237], [6.511, 9.186, 16.601], [1.62, 3.608, 14.67], [4.908, 6.859, 18.158], [2.326, 7.496, 17.146], [0.999, 1.793, 18.31], [9.813, 3.021, 20.408], [4.568, 10.752, 22.175], [4.42, 7.688, 15.248], [4.565, 5.5, 22.164], [10.022, 7.425, 12.351], [1.073, 9.833, 18.425], [9.5, 9.822, 16.687], [6.331, 10.585, 14.934], [9.815, 5.548, 20.206], [6.312, 3.021, 20.407], [8.063, 4.135, 20.689], [2.815, 8.274, 20.411], [4.49, 9.86, 18.529], [3.651, 2.703, 14.733], [2.814, 1.551, 21.801], [8.127, 9.503, 18.633], [1.064, 7.94, 22.222], [8.391, 8.282, 17.002], [4.746, 1.069, 14.485], [0.976, 8.792, 16.294], [6.859, 5.769, 15.932], [5.514, 6.308, 14.24], [4.667, 4.386, 14.607], [9.998, 4.772, 13.514], [8.84, 7.574, 15.27], [5.981, 1.311, 16.721], [1.227, 7.254, 12.808], [1.871, 5.545, 12.808], [0.885, 4.395, 18.387], [9.539, 2.027, 13.476]]}, "run_times": ["melt and quench of 2 cells with the learned potential PET-MAD, 64 runs (157 atoms): 2,881 to 5,072 s each on 4 vCPUs (AMD EPYC, Intel Xeon).", "r²SCAN relaxation, 128 runs (157 atoms): 194 to 1,286 s each on 16 vCPUs (AMD EPYC, Intel Xeon).", "HSE06 single point, 4 runs (157 atoms): 409 to 692 s each on 16 vCPUs (AMD EPYC)."]}